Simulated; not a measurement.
{"formula": "HfAgGa", "space_group": "P-6m2", "property": "Bader charges", "method": {"name": "r²SCAN, with Bader's analysis of the density", "program": "our DFT code", "known_error": "In our tests on over 100 crystals, our DFT code's and VASP's mean charges of an element differed by 0.01 e in the median, and by about 0.3 e at most, in perchlorates, where our DFT code's match a calculation with all the electrons."}, "notes": ["A Bader charge is not an oxidation state: in a salt it's usually smaller, and in an alloy it also counts how the atoms share the space.", "Our own script averages the atoms' charges, and gives any maximum of the density on a bond between two like atoms of a non-metal or metalloid to those atoms.", "Electrons between the atoms, as in an electride, count as an atom's unless the density has a maximum there.", "The values leave out spin–orbit coupling."], "caution": "The crystal's structure or ground state is in some doubt; see the notes after the results.", "structure": {"cell": {"a": 4.474, "c": 3.084}, "sites": [["Hf", "1a", 0, 0, 0], ["Ag", "1d", "1/3", "2/3", 0.5], ["Ga", "1f", "2/3", "1/3", 0.5]], "relaxed_in": "r²SCAN", "starting_structure": "a calculated one from the Alexandria database"}, "values": {"mean_charges_e": {"Hf": 1.35, "Ag": -0.86, "Ga": -0.5}, "mean_basin_volumes_Å3": {"Hf": 15.6, "Ag": 19.9, "Ga": 17.9}}, "ground_state": {"method": "r²SCAN", "program": "our DFT code", "energy_above_hull_meV_per_atom": 139, "magnetic_order": "none"}, "notes_on_the_results": {"notes": ["The remaining notes are on the crystal's structure and ground state.", "Learned potentials relaxed some other structures of this formula and put them higher, and DFT didn't calculate them, so one may still be lower."]}, "run_times": {"this_property": ["Our DFT code, r²SCAN single point with Bader charges (3 atoms, 4,725 k-points): 28 s on 4 vCPUs (Intel Xeon)."]}}